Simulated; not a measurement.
{"formula": "VFeP", "space_group": "Pnma", "property": "Raman spectrum", "method": {"name": "harmonic modes at Γ, from force constants by displacements in r²SCAN", "program": "The DFT code, with our own scripts for the modes and their symmetries", "known_error": "In our tests on 8 metals, half of 23 measured Raman lines were met within 2.1%, but three were 13 to 15% off."}, "notes": ["Only a few kinds of bond are examined in naming a mode's motion, so it may also stretch others.", "The lines' areas aren't calculated.", "Scattering by magnons is left out.", "The k-points can move a metal's low modes far: in our tests a denser mesh raised one by half in one metal, and made a large imaginary one real in another."], "caution": "Some of these results are doubtful; see the notes after them.", "values": {"lines_allowed_by_symmetry": 18, "strongest_line_cm-1": null, "strongest_line_percent_of_area": null, "strongest_line_efficiency_1e-9_per_cm_per_sr": null, "total_efficiency_1e-9_per_cm_per_sr": null, "lines": [{"frequency_cm-1": 187, "symmetry": "B1g", "kinetic_energy_and_motion": "V 85%"}, {"frequency_cm-1": 189, "symmetry": "Ag", "kinetic_energy_and_motion": "V 40%, Fe 31%, P 30%"}, {"frequency_cm-1": 212, "symmetry": "B3g", "kinetic_energy_and_motion": "V 98%"}, {"frequency_cm-1": 219, "symmetry": "B2g", "kinetic_energy_and_motion": "V 76%"}, {"frequency_cm-1": 226, "symmetry": "Ag", "kinetic_energy_and_motion": "V 73%"}, {"frequency_cm-1": 248, "symmetry": "B2g", "kinetic_energy_and_motion": "V 78%, Fe 18%"}, {"frequency_cm-1": 252, "symmetry": "B3g", "kinetic_energy_and_motion": "Fe 70%, P 29%"}, {"frequency_cm-1": 268, "symmetry": "B1g", "kinetic_energy_and_motion": "Fe 74%, P 18%"}, {"frequency_cm-1": 270, "symmetry": "Ag", "kinetic_energy_and_motion": "Fe 49%, V 49%"}, {"frequency_cm-1": 286, "symmetry": "B2g", "kinetic_energy_and_motion": "Fe 71%, V 27%"}, {"frequency_cm-1": 303, "symmetry": "Ag", "kinetic_energy_and_motion": "Fe 70%, V 16%"}, {"frequency_cm-1": 333, "symmetry": "B2g", "kinetic_energy_and_motion": "Fe 80%, P 15%"}, {"frequency_cm-1": 403, "symmetry": "Ag", "kinetic_energy_and_motion": "P 70%, V 21%"}, {"frequency_cm-1": 411, "symmetry": "B2g", "kinetic_energy_and_motion": "P 83%, Fe 16%; stretches Fe–P"}, {"frequency_cm-1": 446, "symmetry": "Ag", "kinetic_energy_and_motion": "P 71%, Fe 27%; stretches Fe–P"}, {"frequency_cm-1": 447, "symmetry": "B3g", "kinetic_energy_and_motion": "P 71%, Fe 28%; stretches Fe–P"}, {"frequency_cm-1": 448, "symmetry": "B2g", "kinetic_energy_and_motion": "P 82%; stretches Fe–P"}, {"frequency_cm-1": 459, "symmetry": "B1g", "kinetic_energy_and_motion": "P 67%, Fe 25%; stretches Fe–P"}], "optical_modes_by_where_symmetry_allows_them": {"Raman": "6Ag + 3B1g + 6B2g + 3B3g", "infrared": "5B1u + 2B2u + 5B3u", "neither Raman nor infrared": "3Au"}}, "structure": {"cell": {"a": 5.856, "b": 3.486, "c": 6.623}, "sites": [["V", "4c", 0.0234, 0.25, 0.1761], ["Fe", "4c", 0.1428, 0.25, 0.5628], ["P", "4c", 0.2707, 0.25, 0.8782]], "relaxed_in": "r²SCAN", "starting_structure": "a calculated one from the Materials Project"}, "ground_state": {"method": "r²SCAN", "program": "dft", "energy_above_hull_meV_per_atom": 0, "magnetic_order": "antiferromagnetic"}, "notes_on_the_results": {"notes": ["In r²SCAN the crystal has no gap, so any laser would be in resonance.", "A separate calculation of its harmonic spectrum, by frozen waves, found no imaginary mode at its own wavevectors.", "The remaining notes are on the crystal's structure and ground state.", "Learned potentials relaxed some other structures of this formula and put them higher, and DFT didn't calculate them, so one may still be lower.", "DFT often gives a metal weak moments that the real one lacks, so this one's may not be real."]}, "run_times": {"this_property": ["r²SCAN finite-difference Γ-point phonons with their ground state (12 atoms, 600 k-points, spin-polarised): 63 min on 16 vCPUs (AMD EPYC)."]}}